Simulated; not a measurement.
{"formula": "NiSi(BO3)2", "space_group": "R-3", "property": "effective masses", "method": {"name": "r²SCAN+U without spin–orbit coupling or phonons, as the bare bands' conductivity masses, averaged over each edge's carriers at 300 K", "program": "The DFT code and BoltzTraP2 26.3.1"}, "notes": ["A carrier's mass is the harmonic mean over directions.", "The distance to the next band is the least at one k-point, among the states within 0.1 eV of the edge.", "A density-of-states mass is that of one band with both spins which would hold as many carriers.", "The moments are held in their order, which a real crystal may have lost at 300 K. Another order, even of nearly the same energy, can halve or double a heavy mass.", "These masses can depend strongly on the U, and with the same U two codes differed by a quarter in one of our tests. Real carriers in such a crystal may hop as small polarons, which are left out.", "Coordinates of k are in the reciprocal axes of the conventional cell.", "The remaining notes are on the crystal's structure and ground state.", "In our tests on oxides of divalent Mn or Ni, the gap in r²SCAN with a U was mostly too narrow, by up to 1.8 eV.", "r²SCAN+U can choose the wrong magnetic order, or give one to a crystal that really has none."], "caution": "Some of these results are doubtful; see the notes after them.", "values": {"electron_mass_mₑ": 7.7, "electron_masses_by_direction_mₑ": {"in the ab plane": 7.0, "along c": 9.2}, "electron_density_of_states_mass_mₑ": 13, "effective_density_of_conduction_states_at_300_K_per_cm3": 1.2e+21, "conduction_bottom_at": "near k = (0.38, −0.29, 0.33)", "distance_to_the_next_conduction_band_of_its_spin_eV": 0.01, "distance_to_the_conduction_bottom_of_the_other_spin_eV": 1.98, "hole_mass_mₑ": 2.3, "hole_masses_by_direction_mₑ": {"in the ab plane": 1.9, "along c": 4.0}, "hole_density_of_states_mass_mₑ": 6.7, "effective_density_of_valence_states_at_300_K_per_cm3": 4.4e+20, "valence_top_at": "zone-boundary point k = (0, 0.5, 1)", "distance_to_the_next_valence_band_of_its_spin_eV": 0.0, "distance_to_the_valence_top_of_the_other_spin_eV": 0.02}, "structure": {"cell": {"a": 4.482, "c": 13.926}, "sites": [["Ni", "3a", 0, 0, 0], ["Si", "3b", 0, 0, 0.5], ["B", "6c", 0, 0, 0.2403], ["O", "18f", 0.0107, 0.3787, 0.9086]], "relaxed_in": "r²SCAN+U (U = 2.4 eV on Ni)", "starting_structure": "a calculated one from the Alexandria database"}, "ground_state": {"method": "r²SCAN+U", "program": "dft", "energy_above_hull_meV_per_atom": 47, "magnetic_order": "ferromagnetic", "kind_of_order_is_decided_in_this_method": false}, "notes_on_the_results": {"notes": ["HSE06 puts the valence top at zone-boundary point k = (0.5, 0, 0.5), so the holes' masses may differ from these.", "The remaining notes are on the crystal's structure and ground state.", "The magnetic order is undecided, since the lowest states are too close to rank with confidence.", "The gap depends on the order: in r²SCAN+U and on the same k-points, another state, with opposed spins and no net moment, has a gap that is 0.08 eV wider."], "on_the_method": {"known_error": "We have no test on magnets or on bands as narrow as its electrons', whose masses depend strongly on the functional and the U, and whose real carriers often hop as small polarons."}}, "run_times": {"this_property": ["r²SCAN+U single point with band energies, 6 runs (10 atoms, 784 k-points, spin-polarised): from 11 s (bands at 1 k-point) to 23 s (bands at 320 k-points) on 16 vCPUs (AMD EPYC), summing to 94 s.", "BoltzTraP2, band interpolation and Boltzmann transport (10 atoms, 9 bands, 630 irreducible k-points): 18 s on 4 vCPUs (AMD EPYC).", "Together these used 26 vCPU-minutes."]}}